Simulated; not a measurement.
{"formula": "EuRhSi3", "space_group": "I4mm", "property": "phonon-limited electrical resistivity", "method": {"name": "Harmonic phonons and their coupling to each spin's electrons by linear response in PBEsol, without spin–orbit coupling, and then the Boltzmann equation with the spins held in the ground state's order, whose result our own script scales to the converged plasma energies", "program": "dft", "known_error": "It leaves out magnons and disorder of the spins, and in our tests it gave 0.24 to 0.79 times the measured resistivities of seven magnets that are ordered at 300 K, and Fe's current a polarisation of 21%, against 77% measured in a film (arXiv:2412.20531), but no crystal in those tests has f electrons among its bands."}, "notes": ["The mesh of phonons stands for a supercell 12 Å wide.", "The resistivity that is given without an axis is the inverse of the conductivity's mean over directions, any mean free path is a mean too, and each plasma energy a root mean square.", "Magnons and disorder of the spins are left out. They add to the resistivity and mix the two spins' currents, the more so the nearer the ordering temperature is, which isn't calculated here. PBEsol treats the f electrons of Eu as ordinary band electrons, which is wrong where they are nearly localised.", "A magnet's phonons are interpolated plainly, with no correction from the mesh for the Fermi surface, which can put λ a fifth or more off.", "These numbers are for spins that are held in order, which can itself make directions differ. If the real crystal orders only below 300 K, or not at all, then at 300 K its current isn't polarised, and any disordered moments may scatter more than the phonons do.", "It's in PBEsol since we don't run r²SCAN's linear response on magnets.", "The remaining notes are on the crystal's structure and ground state.", "r²SCAN puts Eu's filled 4f levels too high, which narrows the gap of a compound of divalent Eu or closes it, and its volume can be 5% too small. It also binds trivalent Eu too weakly, by about 0.6 eV for each Eu atom beyond its usual error, in our test against measurement.", "r²SCAN can choose the wrong magnetic order in a metal."], "caution": "Some of these results are doubtful; see the notes after them.", "values": {"resistivity_300K_microohm_cm": 25, "resistivity_by_axis_300K_microohm_cm": {"a": 20, "c": 47}, "current_weighted_mean_free_path_300K_nm": 8.9, "size_of_the_currents_spin_polarisation_percent": 0, "carriers_by_spin": {"each": {"plasma_energy_eV": 2.1, "states_at_fermi_level_per_eV_per_atom": 0.25, "electron_phonon_coupling_lambda": 0.19, "transport_electron_phonon_coupling": 0.21}}}, "structure": {"cell": {"a": 4.2, "c": 9.883}, "sites": [["Eu", "2a", 0, 0, 0], ["Rh", "2a", 0, 0, 0.347], ["Si", "2a", 0, 0, 0.5869], ["Si", "4b", 0, 0.5, 0.2382]], "relaxed_in": "r²SCAN", "starting_structure": "a calculated one from the Materials Project"}, "measured": ["The measured Néel temperature of its Eu atoms is about 48 K, the upper of two close magnetic transitions, from the magnetic susceptibility, on a single crystal (Maurya et al., arXiv:1502.00285, 2015)."], "ground_state": {"method": "r²SCAN", "program": "dft", "energy_above_hull_meV_per_atom": 0, "magnetic_order": "antiferromagnetic"}, "notes_on_the_results": {"notes": ["The values aren't for the structure given, but for the one to which it relaxes again in PBEsol, where its volume is 2.5% smaller. The moments within its atoms' spheres are 2% below the ground state's.", "The two spins conduct alike along every direction, so the current isn't polarised.", "Any mean free path isn't scaled to the converged plasma energies, and its convergence wasn't checked. With an eighth of the points on the mesh for the Fermi surface, the resistivity differs by up to 9%. For any spin that carries much of the current, the full mesh's density of states is within 3% of the converged one. The phonons' own mesh wasn't refined. At q = (0, 0, 0.5), q = (0.5, 0, 0.5) and q = (0.5, 0.5, 0.5) in the reciprocal axes of the cell that is given, where a distortion would double the magnetic cell, the phonons are merely interpolated, so an instability there could be missed."]}, "run_times": {"this_property": ["PBEsol single point, 2 runs (10 atoms, spin-polarised): 10 s (64 k-points) and 32 s (576 k-points) on 4 vCPUs (Intel Xeon).", "PBEsol relaxation (10 atoms, 256 k-points, spin-polarised, 6 steps): 29 s on 16 vCPUs (Intel Xeon).", "PBEsol DFPT electron–phonon coupling with its ground state and Boltzmann resistivity (10 atoms, 216 k-points, 8-point q-mesh, 4,096-point fine k- and q-mesh, spin-polarised): 21 min on 60 vCPUs (Intel Xeon).", "Together these used 21 vCPU-hours."]}}